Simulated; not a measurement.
{"formula": "As2Te3", "space_group": "C2/m", "property": "a dopant's or impurity's charge states, levels and formation energy", "of": {"defect": "Sc on As's site", "site": ["As", "4i", 0.2951, 0, 0.8586]}, "series": ["Guests on As's site in As2Te3 (C2/m)", "Sc on As's site in different crystals"], "results": {"r²SCAN+rVV10": {"method": {"name": "r²SCAN+rVV10 supercell at one k-point, searched from several starting structures in PBEsol, corrected for its size, and set against HSE06's band edges", "program": "VASP 6.6.1 for the supercells and the alignment of the band edges, and our DFT code for the host's permittivities, gap in HSE06 and competing phases, with our own scripts for the search, the relaxations and the size correction", "known_error": "As it's run here, against 16 measured levels of s and p elements on a site (12 in Si or Ge), this method was 0.09 eV off on average, or 7% of the gap (34% at worst), where guessing mid-gap is 31% off. That passed our mark. It gave no value for 2 more. For impurities of all sorts it missed our pass mark in Ge, since it lacked over a fifth of the levels and it often mistook the change from one guest to another: 29 levels were 24% of the gap off on average, and mostly too high. The tests of the method as it's run here weren't blind: the calculation, and our rules for which values count, were refined after results on those cases had been seen, though nothing was fitted to them. Formation energies were checked only for 8 interstitial 3d metals in Si, and were 0.43 eV (16%) from measured ones on average, and mostly too low.", "formation_energies": "They are VASP's, and aren't shifted to our DFT code's, since no repeat in that code gave one. Only one of the host's elements is set by our DFT code's formation energy of the host. VASP's PAW files here are lighter, and on 247 binary compounds such files' formation energies differed from our DFT code's by 2% on average, but by up to 0.6 eV an ion in oxides."}, "values": {"stable_charges": null, "transition_levels": null, "formation_energy_with_fermi_level_at_valence_band_top_eV": null, "formation_energy_with_fermi_level_in_mid_gap_eV": null}}, "HSE06": {"method": {"name": "HSE06 supercell at one k-point, with the atoms relaxed from where r²SCAN+rVV10 left them after a search in PBEsol, and corrected for its size", "program": "Our DFT code, after the semilocal runs in VASP 6.6.1, with our own scripts for the search, the relaxations and the size correction", "known_error": "As it's run here, against 18 measured levels of s and p elements on a site (13 in Si or Ge), this method was 0.08 eV off on average, or 9% of the gap (36% at worst), and mostly too high, where guessing mid-gap is 32% off. That passed our mark. For impurities of all sorts it missed our pass mark in Ge, since it lacked over a fifth of the levels and it often mistook the change from one guest to another: 30 levels were 24% of the gap off on average, and mostly too high. The tests of the method as it's run here weren't blind: the calculation, and our rules for which values count, were refined after results on those cases had been seen, though nothing was fitted to them."}, "values": {"stable_charges": null, "transition_levels": null}}, "DD-RSH-CAM": {"method": {"name": "DD-RSH-CAM supercell at one k-point, with the atoms relaxed from where r²SCAN+rVV10 left them after a search in PBEsol, and corrected for its size", "program": "Our DFT code, after the semilocal runs in VASP 6.6.1, with our own scripts for the search, the relaxations and the size correction", "known_error": "As it's run here, against 16 measured levels of s and p elements on a site (13 in Si or Ge), this method was 0.10 eV off on average, or 10% of the gap (42% at worst), and mostly too high, where guessing mid-gap is 31% off. That passed our mark. It gave no value for 2 more. For impurities of all sorts it missed our pass mark in Ge, since it lacked over a fifth of the levels and it often mistook the change from one guest to another: 30 levels were 23% of the gap off on average, and mostly too high. The tests of the method as it's run here weren't blind: the calculation, and our rules for which values count, were refined after results on those cases had been seen, though nothing was fitted to them."}, "values": {"stable_charges": null, "transition_levels": null}}}, "explaining_quantities": {"about": "These are for the first supercell, and the charges that came out stable, except those whose energy is only an estimate. Each functional relaxes from the last one's structure, and stops once it's predicted to gain under 8 meV more (16 in r²SCAN, after its first step), so distances may be a few hundredths of an Å off its own minimum, or still the last one's. One k-point can split bonds that should be equal, by as much as 6% for a soft centre in a narrow gap, and so a splitting of that size doesn't show a real distortion. A guest's move off its site may be false too. Orbitals are Kohn–Sham ones at the supercell's one k-point, which misses the band edges, and count from that functional's own valence-band top with no correction for the cell's charge, so they aren't transition levels. The nearest atoms needn't all be bonded.", "host_band_edges_on_r²SCAN+rVV10's_structure_with_the_mean_potentials_aligned": {"r²SCAN+rVV10": {"valence_band_top_eV": 0.0, "conduction_band_bottom_eV": 0.52}, "HSE06": {"valence_band_top_eV": -0.15, "conduction_band_bottom_eV": 0.61}}, "r²SCAN+rVV10": {"moments_and_shares": "within VASP's atomic spheres", "nearest_atoms_of_the_replaced_atom_Å": {"Te": [2.73, 2.83, 2.83, 2.92, 2.92, 3.0]}, "by_charge": {"0": {"is_settled": false, "nearest_atoms_Å": {"Te": [2.93, 2.94, 2.94, 2.94, 2.94]}, "guest_off_its_site_Å": 0.11, "largest_move_of_a_host_atom_Å": 0.27, "the_cell's_moment_μB": 0, "highest_filled_orbital": {"eV": -0.16, "percent_on_the_guest": 1}, "lowest_empty_orbital": {"eV": 0.65, "percent_on_the_guest": 2}}}}, "HSE06": {"moments_and_shares": "Hirshfeld's and Voronoi's, in our DFT code", "nearest_atoms_of_the_replaced_atom_Å": {"Te": [2.7, 2.82, 2.82, 2.91, 2.92, 2.99]}, "by_charge": {"0": {"is_settled": false, "nearest_atoms_Å": {"Te": [2.89, 2.92, 2.92, 2.93, 2.93]}, "guest_off_its_site_Å": 0.12, "largest_move_of_a_host_atom_Å": 0.32, "the_cell's_moment_μB": 0, "highest_filled_orbital": {"eV": -0.19, "percent_on_the_guest": 1}, "lowest_empty_orbital": {"eV": 0.94, "percent_on_the_guest": 1}}}}, "DD-RSH-CAM": {"moments_and_shares": "Hirshfeld's and Voronoi's, in our DFT code", "nearest_atoms_of_the_replaced_atom_Å": {"Te": [2.72, 2.82, 2.82, 2.93, 2.93, 2.99]}, "by_charge": {"0": {"is_settled": false, "nearest_atoms_Å": {"Te": [2.9, 2.94, 2.94, 2.94, 2.95]}, "guest_off_its_site_Å": 0.13, "largest_move_of_a_host_atom_Å": 0.35, "the_cell's_moment_μB": 0, "highest_filled_orbital": {"eV": -0.18, "percent_on_the_guest": 1}, "lowest_empty_orbital": {"eV": 0.83, "percent_on_the_guest": 1}}}}}, "structure": {"host": {"relaxed_in": "r²SCAN+rVV10", "relaxed_by": "our DFT code", "cell": {"a": 14.613, "b": 4.022, "c": 9.989, "beta": 94.73}, "sites": [["As", "4i", 0.1175, 0, 0.4386], ["As", "4i", 0.2951, 0, 0.8586], ["Te", "4i", 0.1283, 0, 0.9679], ["Te", "4i", 0.2785, 0, 0.3361], ["Te", "4i", 0.4653, 0, 0.7121]], "starting_structure": "a measured one from the Crystallography Open Database"}, "defect_in_r²SCAN+rVV10": {"supercell_vectors_Å": [[-0.856, 0.0, 9.952], [7.307, -10.054, 0.024], [7.307, 10.054, 0.024]], "the_16_nearest_atoms_from_the_guest_by_charge_Å": {"0, not settled": [["Te", -2.53, 0.0, 1.3], ["Te", 2.56, 0.0, -1.43], ["Te", -0.97, -2.06, -1.85], ["Te", 1.02, 2.04, 1.85], ["Te", -0.97, 2.06, -1.86], ["Te", 1.02, -2.03, 1.86], ["As", 1.48, 2.09, -2.82], ["As", 1.48, -2.09, -2.83], ["As", -1.52, 2.01, 2.93], ["As", -1.52, -2.01, 2.93], ["As", 0.0, -4.12, 0.15], ["As", 0.0, 4.12, 0.15], ["As", -2.35, 0.0, -4.15], ["Te", -2.53, 4.03, 1.18], ["Te", -2.53, -4.03, 1.18], ["Te", 2.66, -3.99, -1.28]]}}}, "notes": {"on all the methods": ["Charges from +2 to −2 were calculated, in a supercell of 50 atoms whose images lie 10.0 Å apart. There, at one mean-value k-point, away from Γ, VASP relaxed 54 defect structures with PBEsol, and then, with r²SCAN+rVV10, the best at each charge that the defect held. A relaxation stops, often at its first step in the second functional, once it is predicted to gain under 4 meV more in the first or 8 meV in the second (16 after its first step), and that gain is counted. One that runs out of steps may have up to 50 meV left. The size correction (after Kumagai and Oba) uses a static permittivity of 21 to 140 by axis. Each of two sites of As had its own search through the charges. The numbers here are for the site As2, on which the defect costs least in PBEsol at a charge of 0.", "The levels on the other site are only for information, and are from r²SCAN+rVV10's energies, counted from HSE06's valence-band top. On As1 it costs 0.51 eV more in mid-gap, and has no level in the gap.", "An electron that might trap itself beside it wasn't sought.", "Only the nearest neighbours are listed, so longer bonds may be left out.", "An element's sites are numbered in the order in which the structure lists them.", "Every value leaves out spin–orbit coupling, which in r²SCAN+rVV10 narrows the host's gap by 0.14 eV (26%).", "The host was relaxed with its symmetry kept. On a coarser k-mesh that both codes took, VASP's gap with the supercell's PAW files differs from our DFT code's in HSE06 by −0.042 eV (−5.5%), and in DD-RSH-CAM by −0.019 eV (−3.1%). The conduction-band bottom is set by our DFT code's gap, so depths below it from VASP's cells would change by as much against VASP's own.", "DD-RSH-CAM's share of exact exchange comes from the electronic permittivity in r²SCAN, and wasn't made self-consistent. Fitted to the screening in the random-phase approximation on r²SCAN's bands, its inverse range is 1.20 Å⁻¹.", "The search can miss a lower structure. In the quickest 59 settled defects of a random sample, twelve further random starting structures at each charge that they held lowered the least energy at some Fermi level by over 0.1 eV in 8, in r²SCAN's first supercell, and by up to 1.3 eV (26% of that gap). This record's search had no such random structures.", "These energies are the first supercell's alone, at one k-point. ", "To scale any error here, 0.1 eV is 13% of this crystal's gap in HSE06. The tests and other runs of ours that the methods' notes cite mostly used earlier builds of the programs."], "on r²SCAN+rVV10": ["The band edges are HSE06's, by our DFT code, 0.8 eV apart, with the top placed by VASP. Aligned by the mean electrostatic potential, HSE06's valence-band top lies 0.15 eV below r²SCAN+rVV10's, and its conduction-band bottom 0.09 eV above r²SCAN+rVV10's, whose gap is 0.52 eV with the supercell's settings. Unless it is said below, a deep level stays put while those edges move, so its depth changes by that edge's shift.", "The defect's levels aren't settled, since at a charge of −1 and −2 a rearrangement reached the far half of the cell. Started from the same rearrangement, the perfect supercell gains nothing that matters in PBEsol, so the rearrangement is the defect's own, and reaches too far for this cell.", "The study goes on without counting those runs of the defect, so none of the numbers below is settled. That leaves no calculated state at a charge of −1 and −2, though one there may be stable. It may lie far lower, so any formation energy below may be far too high, and any charge beyond those that were calculated is a guess. The states that are counted give no level in the gap.", "Formation energy, not settled: −0.02 eV with the Fermi level in mid-gap (−0.02 eV at the valence-band top and −0.02 eV at the conduction-band bottom), under the conditions of growth that favour the defect most, with chemical potentials, counted from the elements at 0 K, of −3.59 eV for Sc and 0.00 eV for As, in equilibrium with solid Sc₂Te₃ from the Materials Project. Where the energy is below zero, the defect would form until it had moved the Fermi level.", "At a charge of +2, −1 and −2 at least one starting structure didn't settle, or moved atoms too far out for this cell, and is left out. Where Sc has a partly filled d or f shell, its levels are less sure, since r²SCAN misplaces such a shell.", "These further numbers aren't settled. A state at a charge of −2 isn't counted, since a rearrangement reached the far half of the cell, and some of the charge is in a band. If it is counted, then by r²SCAN+rVV10's own states, at 0 and −2, the uncounted state at a charge of −2 misses being stable by 0.07 eV. A carrier in a wide orbital is counted from its band edge there, and moves with it from r²SCAN to HSE06. The energy of so spread an electron depends on the cell. At its one k-point, the perfect crystal's lowest empty level lies 0.09 eV above the conduction-band bottom.", "The chemical potentials rest on energies at 0 K in r²SCAN+rVV10, by our DFT code, of the elements, the host and any competing phases, each relaxed within its symmetry and searched for lower magnetic states in small cells. Those phases were picked from lists of known and predicted crystals by earlier calculations and learned potentials' estimates, so one may have been missed. Unmeasured cells that seem to be only the host with a little of the guest weren't counted.", "The formation energy depends only on the difference between the two chemical potentials, and other pairs may give the same."], "on HSE06": ["The defect's levels aren't settled, since at a charge of −1 and −2 a rearrangement reached the far half of the cell. Started from the same rearrangement, the perfect supercell gains nothing that matters in PBEsol, so the rearrangement is the defect's own, and reaches too far for this cell. The study goes on without counting those runs of the defect, so none of the numbers below is settled. That leaves no calculated state at a charge of −1 and −2, though one there may be stable. It may lie far lower, so any formation energy below may be far too high, and any charge beyond those that were calculated is a guess.", "Our DFT code then relaxed the perfect cell and two of the defect's structures in HSE06, on the same lattice but without dispersion forces. The perfect cell's atoms moved by up to 0.03 Å, which gained 0.08 eV, and the defect's structures were given the same moves beforehand. The valence-band top and the gap of 0.73 eV are HSE06's by our DFT code for the crystal's own cell, whose atoms were relaxed likewise, but on a k-mesh and with its symmetry kept. That narrowed the gap by 0.03 eV.", "At each structure's end our DFT code searched for a lower electronic state, with the net spin free. The atoms were held in that search, so it can miss a state that is lower only once they have moved. For the states that count it found none more than 0.03 eV lower.", "The states that are counted give no level in the gap.", "Counting from the valence-band top, the study from r²SCAN+rVV10's energies, in HSE06's gap of 0.76 eV on r²SCAN's structure, has no level in the gap.", "The defect's own relaxation in HSE06 gained 0.03 eV at 0.", "At a charge of +2, −1 and −2 at least one starting structure didn't settle, or moved atoms too far out for this cell, and is left out. Where Sc has a partly filled d or f shell, its levels are less sure, since its starting structures and spins come from semilocal functionals, and a hybrid too can misplace such a shell.", "These further numbers aren't settled. A state at a charge of −2 isn't counted, since a rearrangement reached the far half of the cell before the hybrid's own relaxation. If it is counted, then by HSE06's own states, at 0 and −2, the uncounted state at a charge of −2 misses being stable by 0.02 eV. The energy of so spread an electron depends on the cell. At its one k-point, the perfect crystal's lowest empty level lies 0.16 eV above the conduction-band bottom, and the electron gains up to 0.09 eV by exchange with itself."], "on DD-RSH-CAM": ["The defect's levels aren't settled, since at a charge of −1 and −2 a rearrangement reached the far half of the cell. Started from the same rearrangement, the perfect supercell gains nothing that matters in PBEsol, so the rearrangement is the defect's own, and reaches too far for this cell. The study goes on without counting those runs of the defect, so none of the numbers below is settled. That leaves no calculated state at a charge of −1 and −2, though one there may be stable. It may lie far lower, so any formation energy below may be far too high, and any charge beyond those that were calculated is a guess.", "Our DFT code then relaxed the perfect cell and two of the defect's structures in DD-RSH-CAM, on the same lattice but without dispersion forces. The perfect cell's atoms moved by up to 0.02 Å, which gained 0.01 eV, and the defect's structures were given the same moves beforehand. The valence-band top and the gap of 0.60 eV are DD-RSH-CAM's by our DFT code for the crystal's own cell, whose atoms were relaxed likewise, but on a k-mesh and with its symmetry kept. That hardly changed the gap. DD-RSH-CAM's share of exact exchange falls from 100% at short range to 3% at long range, which is the inverse of the crystal's electronic permittivity, and is half way between at 0.4 Å.", "At each structure's end our DFT code searched for a lower electronic state, with the net spin free. The atoms were held in that search, so it can miss a state that is lower only once they have moved. For the states that count it found none more than 0.03 eV lower.", "The states that are counted give no level in the gap.", "Counting from the valence-band top, the study from r²SCAN+rVV10's energies, in HSE06's gap of 0.8 eV, has no level in the gap.", "The defect's own relaxation in DD-RSH-CAM gained 0.05 eV at 0.", "At a charge of +2, −1 and −2 at least one starting structure didn't settle, or moved atoms too far out for this cell, and is left out. Where Sc has a partly filled d or f shell, its levels are less sure, since its starting structures and spins come from semilocal functionals, and a hybrid too can misplace such a shell.", "These further numbers aren't settled. A state at a charge of −2 isn't counted, since a rearrangement reached the far half of the cell before the hybrid's own relaxation. If it is counted, then by DD-RSH-CAM's own states, at 0 and −2, the uncounted state at a charge of −2 misses being stable by 0.09 eV. The energy of so spread an electron depends on the cell. At its one k-point, the perfect crystal's lowest empty level lies 0.14 eV above the conduction-band bottom, and the electron gains up to 0.06 eV by exchange with itself."]}, "run_times": ["HSE06 single point, with a search for lower states, in our DFT code (50 atoms): 183 s on 8 vCPUs (AMD EPYC).", "HSE06 relaxation, with a search for lower states, in our DFT code, 3 runs (50 atoms): 180 to 300 s each on 8 vCPUs (AMD EPYC, Intel Xeon).", "HSE06 band edges of the host in our DFT code (10 atoms): 23 s on 16 vCPUs (AMD EPYC).", "HSE06 relaxation of the host's own cell in our DFT code (10 atoms): 131 s on 8 vCPUs (Intel Xeon).", "HSE06 band edges of the host in our DFT code (10 atoms): 117 s on 8 vCPUs (Intel Xeon).", "DD-RSH-CAM single point, with a search for lower states, in our DFT code (50 atoms): 211 s on 8 vCPUs (AMD EPYC).", "DD-RSH-CAM relaxation, with a search for lower states, in our DFT code, 3 runs (50 atoms): 169 to 400 s each on 8 vCPUs (AMD EPYC).", "DD-RSH-CAM band edges of the host in our DFT code (10 atoms): 25 s on 16 vCPUs (AMD EPYC).", "DD-RSH-CAM relaxation of the host's own cell in our DFT code (10 atoms): 118 s on 8 vCPUs (Intel Xeon).", "DD-RSH-CAM band edges of the host in our DFT code (10 atoms): 53 s on 8 vCPUs (AMD EPYC)."]}